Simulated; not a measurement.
{"formula": "Zn2GeSiN4", "space_group": "I-4", "property": "point defect", "of": {"defect": "Zn vacancy", "site": ["Zn", "2c", 0, 0.5, 0.25]}, "method": {"name": "HSE06 supercell at one k-point, with the atoms held where r²SCAN left them after a search in PBEsol, and corrected for its size", "program": "VASP 6.6.1, with our DFT code for the band gap and the permittivities, and pydefect 0.10.1 for the correction", "known_error": "This sort of defect wasn't checked systematically, but donors' levels deeper than 0.1 eV were 0.3 eV from measured ones on average, and anion vacancies' 0.5 eV; it binds localised holes less deeply than our study in r²SCAN, by up to 2 eV in the widest gaps."}, "notes": ["Only the nearest neighbours are listed, so longer bonds may be left out.", "The remaining notes are on the crystal's structure and ground state.", "The gap in r²SCAN is typically 20 to 30% too narrow, by our tests."], "caution": "Some of these results are doubtful; see the notes after them.", "structure": {"cell": {"a": 4.496, "c": 8.515}, "sites": [["Zn", "2a", 0, 0, 0], ["Zn", "2c", 0, 0.5, 0.25], ["Ge", "2b", 0, 0, 0.5], ["Si", "2d", 0, 0.5, 0.75], ["N", "8g", 0.2059, 0.2607, 0.6299]], "relaxed_in": "r²SCAN", "starting_structure": "a calculated one from the Open Quantum Materials Database"}, "values": {"host_band_gap_eV": 4.0, "stable_charges": null, "transition_levels": [{"charges": "+4/+1", "above_valence_band_eV": null, "below_conduction_band_eV": null}, {"charges": "+1/-1", "above_valence_band_eV": null, "below_conduction_band_eV": null}, {"charges": "-1/-2", "above_valence_band_eV": 1.63, "below_conduction_band_eV": 2.37}]}, "ground_state": {"method": "r²SCAN", "program": "our DFT code", "energy_above_hull_meV_per_atom": 9, "magnetic_order": "none"}, "notes_on_the_results": {"notes": ["Charges from +4 to −2 were calculated, in a supercell of 80 atoms whose images lie 9.6 Å apart. There, at one mean-value k-point, away from Γ, VASP relaxed 40 defect structures with PBEsol, and then, with r²SCAN, the best at each charge that the defect held. A relaxation stops, often at its first step in the second functional, once it is predicted to gain under 4 meV more in the first or 8 meV in the second, and that gain is counted. One that runs out of steps may have up to 50 meV left. The size correction (after Kumagai and Oba) uses a static permittivity of 9.5 to 9.8 by axis. Of two sites it is on the one that is lowest at a charge of −2, by 0.16 eV in PBEsol. Its other charges were started only there, and on another site its levels may differ.", "VASP then ran HSE06 on eight of the defect's structures and on the perfect cell, with the atoms held. Those are the states that were stable in r²SCAN or might become so, and the hybrid hasn't tested any other charge. The valence-band top is the perfect cell's highest level, moved by r²SCAN's step from its k-point to the true top, and the gap of 4.0 eV is HSE06's by our DFT code.", "The study in r²SCAN has these doubts. The closed shell at a charge of +2 came out unstable beside a stable open one, from whose structure it wasn't started. So a lower form or spin of it may have been missed, and its energy and levels aren't settled. With the Fermi level at the valence-band top, Ge on Zn's site and a distant vacancy of Ge together cost 3.9 eV less, so there this vacancy may turn into such a pair. The hybrid ran only on its structures, so a level beside a charge of +2 isn't settled here either.", "A carrier that is widely spread in r²SCAN isn't shown to be localised in the hybrid. In so small a cell its exchange with itself and the size correction then make its level too deep, so that isn't settled.", "As the Fermi level rises through the gap, the defect's charge seems to go from +4 to +1, then −1, then −2. (+4/+1) isn't settled, and came out 0.24 eV above the valence-band top and 3.76 eV below the conduction-band bottom. It takes more than one electron at once (negative U), and there the charge +3 lies 0.29 eV higher and +2 lies 0.37 eV higher. (+1/−1) isn't settled, and came out 0.88 eV above the valence-band top and 3.13 eV below the conduction-band bottom. It takes more than one electron at once, but there the charge 0 lies 0.04 eV higher, so near that a negative U isn't shown. (−1/−2) lies 1.63 eV above the valence-band top and 2.37 eV below the conduction-band bottom.", "Counting from the valence-band top, the study from r²SCAN's energies, in the same gap, has (+4/+1) at 0.31 eV; (+1/−1) unsettled at 0.78 eV; (−1/−2) at 1.77 eV. That study's energy at a charge of −1 isn't plain r²SCAN's, whose self-interaction tends to spread a carrier. The trapped hole's energy is taken from its orbital, as calculated in the same structure without that carrier. Not all of that study's levels are settled.", "At a charge of −2, its 4 nearest N (at first 2.04 Å away) move about 0.1 Å outwards. At a charge of −1, with one unpaired electron and 71% of the atoms' spin on one N, its 4 nearest N (at first 2.04 Å away) move about 0.1 Å outwards. At a charge of +1, with one unpaired electron and 74% of the atoms' spin on four N, its 4 nearest N (at first 2.04 Å away) move about 0.15 Å outwards. At a charge of +4, one N atom nearby moves 2.4 Å, into the empty site, and then has 2 N at 1.36 Å.", "At a charge of +4, HSE06 leaves a force of 2.2 eV/Å, net of any in the perfect cell, on an atom, so that state might gain up to some tenths of an eV by relaxing. With self-interaction taken out, the study in r²SCAN traps a hole 1.77 eV from the valence-band top, at a charge of −1. Methods can differ by half an eV or more on such a carrier, even on one structure.", "At a charge of 0 or above, the vacancy's holes can bond the anions around it in many ways. So further starting structures brought those anions together, or moved one towards the empty site. The most promising new structures, if any, were also relaxed in r²SCAN, and count where it finds them clearly lower. A still lower one isn't ruled out. That near the valence-band top, and at so high a charge, (+4/+1) may not lie in the gap at all, given the error of the correction for the cell's size.", "HSE06 often makes so wide a gap too narrow, by a few tenths of an eV or, in the widest, by over 2 eV, so levels may lie further from one edge or both than is given, and one just inside the true gap may be missed.", "Another form of this crystal is 4 meV per atom lower, so this one may be unstable to a distortion that this supercell can't hold."]}, "run_times": {"this_property": ["Our DFT code, r²SCAN single point (8 atoms, 5×5×5 k-mesh): 5 s on 4 vCPUs (AMD EPYC).", "Our DFT code, HSE06 single point with band energies (8 atoms, 75 k-points, bands at 3 k-points): 25 s on 16 vCPUs (AMD EPYC).", "Our DFT code, r²SCAN single point with band energies (8 atoms, 245 k-points, bands at 4 k-points): 7 s on 4 vCPUs (AMD EPYC).", "Our DFT code, r²SCAN DFPT Γ-point phonons, permittivity and Born charges with their ground state (8 atoms, 5×5×5 k-mesh, further k-points of its own for the field's response): 21 s on 16 vCPUs (Intel Xeon).", "pydefect, finite-size charge corrections, 56 runs: 2 to 4 s each on 4 vCPUs, summing to 2.3 min.", "Its runs, timed or not, include those on the perfect crystal, and the semilocal search for the defect's structures."]}}